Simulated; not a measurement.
{"formula": "MgTiPt4Zn2", "space_group": "P4/mmm", "property": "orbital make-up of the electronic states", "method": {"name": "r²SCAN, with Löwdin's projections of the states", "program": "our DFT code", "known_error": "In our tests on 61 crystals, our DFT code and VASP agreed within 0.05 eV on a centre and 1 point on a share nine times in ten, but another choice of orbitals often changes a share by 10 to 60% of itself, and typically moves a centre by 0.1 eV, or by 0.3 for an early metal's d and 0.7 for a metal's p."}, "notes": ["Our DFT code projects the states on free atoms' orbitals, made orthogonal by Löwdin's method, and our own script averages over energy, so counts and shares are approximate.", "A shell's centre is the mean energy of the middle 80% of its filled states, over all its element's atoms, and its marks are the means around their 10% and 90% points. Its count includes its share of the bonds, so a formally empty shell has one too.", "In our tests against measurement (in arXiv:1505.05245 and arXiv:2007.11150), r²SCAN put the d states of Zn and Cd 1.6 to 3.2 eV too high.", "Energies are from the Fermi level, and states are counted down to −12 eV, or −17 for Ti 3d and Zn 3d. A shell may have gaps between its marks, so its centre is a mean and needn't be a level. Weight in a distant band can pull a mark far out, and the centre too.", "Densities of states are of both spins, and are converged to about 5%, except beside narrow peaks and in dips. Those at the Fermi level are averaged over about 0.1 eV, so beside a steep edge they take in its tail.", "The rest of the states lies in shells that aren't named, such as most elements' outer s, or in no orbital, as between the atoms. Most metals' empty p shells aren't projected on, so their neighbours' counts and shares take in part of that weight.", "These states are calculated without spin–orbit coupling, which would split Pt 5d."], "values": {"filled_shells": {"Ti 3d": {"electrons_per_atom": 2.8, "centre_eV": -2.91, "lower_mark_eV": -5.8, "upper_mark_eV": -0.3}, "Pt 5d": {"electrons_per_atom": 9.2, "centre_eV": -3.65, "lower_mark_eV": -5.7, "upper_mark_eV": -1.9}, "Zn 3d": {"electrons_per_atom": 10.0, "centre_eV": -7.49, "lower_mark_eV": -7.7, "upper_mark_eV": -6.5}}, "states_at_the_fermi_level_per_eV_per_atom": 0.34, "mean_states_per_eV_per_atom_in_ranges_from_the_fermi_level": {"−1.5 to 0 eV": 0.35, "−0.3 to 0 eV": 0.37, "0 to 0.3 eV": 0.35, "0 to 1.5 eV": 0.5}, "shares_at_the_fermi_level_percent": {"Ti 3d": 34, "Pt 5d": 28, "the rest": 38}, "states_at_the_fermi_level_per_eV_per_atom_of_its_element": {"Ti 3d": 0.92, "Pt 5d": 0.19, "Zn 3d": 0.005}}, "structure": {"cell": {"a": 4.547, "c": 5.739}, "sites": [["Mg", "1a", 0, 0, 0], ["Ti", "1d", 0.5, 0.5, 0.5], ["Pt", "4i", 0, 0.5, 0.2509], ["Zn", "1b", 0, 0, 0.5], ["Zn", "1c", 0.5, 0.5, 0]], "relaxed_in": "r²SCAN", "starting_structure": "a calculated one from the Open Quantum Materials Database"}, "ground_state": {"method": "r²SCAN", "program": "our DFT code", "energy_above_hull_meV_per_atom": 32, "magnetic_order": "none"}, "notes_on_the_results": {"notes": ["Within 1.5 eV of the Fermi level the density of states, per eV and atom and averaged over about 0.1 eV, is highest (0.83) at the upper end of that range. Within 1.5 eV of the Fermi level it is lowest (0.25) at −1.00 eV."]}, "run_times": {"this_property": ["Our DFT code, r²SCAN single point with density of states (8 atoms, 384 k-points, 2,700-point k-mesh for the density of states): 14 s on 16 vCPUs (AMD EPYC)."]}}